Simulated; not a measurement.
{"formula": "Si", "space_group": "Fd-3m", "property": "the electronic and static permittivities, Born charges and optical vibrations at Γ", "method": {"name": "the dielectric response, starting from the crystal as relaxed in r²SCAN+D3", "program": "our DFT code", "run_in": "r²SCAN+D3", "as_run": ["Our DFT code calculated the response to a field and the vibrations at Γ by perturbation theory in r²SCAN+D3, for the relaxed crystal. The k-mesh may be coarse for the vibrations. It wasn't refined further, since a small error in their forces would change the static permittivity by under 4%."], "by_quantity": ["birefringence: r²SCAN+D3, of the electrons alone, at long wavelengths; in size", "refractive index: r²SCAN+D3, of the electrons alone, at long wavelengths"], "in_general": "Perturbation theory gives the electronic permittivity and, except in most magnets, the Born charges. Where it can't take the ground state's functional, another stands in. Harmonic vibrations give the ions' part. Against measurements, r²SCAN's electronic permittivity was typically 5% off (HSE06's 2%), at worst 31% high or 66% low, and the top frequency 3%. Across 120 crystals, r²SCAN's static permittivity was typically 4% off below 20, and 21% above. Our DFT code gives the electrons' response and force constants. A repeat uses VASP. Our own scripts take slopes where runs give only forces or Berry phases, impose symmetry and sum rules, find the modes, and apply Gonze and Lee's formulas."}, "notes": ["The Born charges are zero by symmetry."], "caution": "Some of these results are doubtful; see the notes after them.", "structure": {"origin_choice": 2, "cell": {"a": 5.424}, "sites": [["Si", "8a", 0.125, 0.125, 0.125]], "relaxed_in": "r²SCAN+D3", "starting_structure": "a measured one from the Crystallography Open Database"}, "values": {"electronic_permittivity": 11.68, "static_permittivity": 11.7, "refractive_index": 3.418, "birefringence": 0, "lowest_optical_vibration_at_Γ_in_cm⁻¹": 524, "highest_vibration_at_Γ_without_the_longitudinal_shift_in_cm⁻¹": 524, "highest_vibration_at_Γ_with_the_longitudinal_shift_in_cm⁻¹": 524}, "notes_on_the_results": {"notes": ["Our DFT code calculated the response to a field and the vibrations at Γ by perturbation theory in r²SCAN+D3, for the relaxed crystal. The k-mesh may be coarse for the vibrations. It wasn't refined further, since a small error in their forces would change the static permittivity by under 4%.", "Electronic permittivity ε∞, with the ions held: 11.68. Well below the gap and above the vibrations, the mean gives a refractive index of 3.418.", "No vibration is polar, so the static permittivity is the same.", "Optical vibrations at Γ in cm⁻¹: 524 (×3)."]}, "run_times": {"this_calculation": ["Our DFT code, r²SCAN+D3 DFPT Γ-point phonons, permittivity and Born charges with their ground state (2 atoms, 7×7×7 k-mesh, 8×8×8 k-mesh for the field's response in a reduced basis): 7 s on 4 vCPUs (Intel Xeon)."]}}